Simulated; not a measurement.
{"material": "A free film of wurtzite (P6₃mc) GaN with (0001) faces, 4 layers of cations thick, at its crystal's own lattice, bare", "series": ["A free film of wurtzite (P6₃mc) GaN with (0001) faces, at its crystal's own lattice, bare. What changes is the thickness.", "A free film of a compound in the phase wurtzite (P6₃mc) with (0001) faces, 4 layers of cations thick, at its crystal's own lattice, bare. What changes is the compound."], "method": "Plane-wave PAW DFT in VASP 6.6.1, with static nuclei and a 600 eV cutoff, on a neutral periodic film of Ga4N4 with 14 Å of vacuum and a dipole correction. It was cut from the crystal's r²SCAN+rVV10 structure (indexed on a cell of 3.185, 3.185 and 5.188 Å at 90.0°, 90.0° and 120.0°), with a face of 3.185 × 3.185 Å at 60.0°. Energies are on a 3×6 k-mesh that is shifted off Γ. Levels are on a 6×6 one with Γ, which can miss a band's edge, and so are HSE06's energies, as differences from r²SCAN+rVV10's. One-shot HSE06 is HSE06's energy and levels on r²SCAN+rVV10's orbitals, without self-consistency. There is no vibrational energy, substrate or electrode. The learned potential PET-MAD, with an electrostatic term of ours, relaxed 224 arrangements of a face on 1 cut between the layers of cations, with the inside held, and then 24 whole films. It also relaxed 1 start made from the forms that like films take at another thickness or strain, in a smaller cell or in a like compound. With steps from PET-MAD, r²SCAN+rVV10 relaxed 4 structures, and this is the lowest. The others ended +0.00, +0.00 and +0.00 eV from it. One that only DFT keeps may have little or no barrier against leaving its phase. No larger cell was searched, and no other phase unless this film or a like one fell into it. Every atom was free, with no symmetry. The other functionals' values are single points on that structure and on its crystal's. By our own marks, a film keeps its phase if at most a twentieth of its middle layers' bonds break, as few are new, and as vectors they lie within 0.28 Å of the crystal's on average. A bond that moves by over 1.2 Å counts as broken.", "known_errors": ["r²SCAN+rVV10's bare surface energies, as means over Wulff shapes, against 17 measured on oxides, nearly all by calorimetry on powders: 28% off on average (our mark is 25%), and 7 are too large in size; the changes between them are 79% off (mark 50%), and 37 of 49 go the right way. This missed our marks. The measurements disagree too: monoclinic ZrO2 has 3.45 J/m² by its heat of solution (Radha et al., 2009), and 1.93 by that of adsorbing water (Drazin and Castro, 2015).", "r²SCAN+rVV10's shifts of the outer atoms, against 18 from diffraction on TiO2, Al2O3, MgO and ZnO: 64% off on average (our mark is 40%), and 12 are too large in size; 16 of 18 have the right sign. This missed our marks.", "The crystals' ionisation energies in HSE06, one-shot or self-consistent, against 9 from photoemission on oxides and GaN: 7% off on average (our mark is 10%), and 3 are too large in size; the changes between them are 71% off (mark 50%), and 24 of 27 go the right way. This missed our marks.", "A search with twice the effort, from another seed, found a lower form, by over 0.02 J/m², in 0 of 40 bare films that keep their phase. The largest gain was 0.00 J/m², or 0% of their mean surface energy.", "The records give the forms so found, but a film with no such start may have missed as much.", "In PBEsol, Quantum ESPRESSO's energies for each area differ from VASP's by 1.1% on average, in 82 of our bare films.", "On average over the 22 of our bare GaN films that had both, one-shot HSE06 differs from self-consistent HSE06 by 0.2% in the energy for each area, +0.15 eV (+2.4%) in the ionisation energy and -0.00 eV (-0.1%) in the gap."], "doubts": ["Some of these results are doubtful; see the notes after them."], "thickness_at_the_crystal's_density_nm": 1.04, "r²SCAN+rVV10_phase": "Of the 12 bonds that its middle has as cut, it has broken 0, and it has made 0 new. As vectors they lie 0.63 Å from the crystal's. The coordination there is 3.0. So it has left its phase, as it was cut. Of the compound's crystals that we calculated, each turned and strained to fit, the nearest to its middle is layered hexagonal (P6₃/mmc), with the atoms a root-mean-square 0.02 Å off, and the next is wurtzite (P6₃mc), at 0.32 Å.", "energies": {"about": "The film's energy over that of its crystal, for the area of its two faces, so it's their mean.", "excess_energy_J_per_m2": {"r²SCAN+rVV10": 2.679, "r²SCAN": 2.471, "PBEsol": 2.289, "LDA": 2.366, "one-shot HSE06": 2.263, "HSE06": 2.259, "spread_as_percent_of_the_main_value": 16}, "the_compound's_usual_phase": "wurtzite (P6₃mc)", "the_film's_energy_over_that_phase's_crystal_meV_per_cation": {"r²SCAN+rVV10": 734.3, "r²SCAN": 677.3, "PBEsol": 627.5, "LDA": 648.5, "one-shot HSE06": 620.2, "HSE06": 619.2}}, "r²SCAN+rVV10_stress": {"about": "The film's stress beyond its crystal's, as the mean of its two faces. It's positive where a face would shrink, and x is along the cell's first axis.", "excess_stress_N_per_m": {"xx": -8.34, "yy": -8.35, "xy": -0.01}}, "r²SCAN+rVV10_polarisation": {"the_crystal's_bound_charge_by_formal_charges": "0.74 e on each face of the cell (135 μC/cm²), positive on the top"}, "levels_eV": {"the_top's_vacuum_over_the_bottom's": {"r²SCAN+rVV10": 0.01, "r²SCAN": 0.01, "PBEsol": 0.01, "LDA": 0.01, "HSE06": 0.01}, "about_the_edges": "Against the vacuum beside each face. The film's own edges are its last filled and first empty levels, wherever in the film they lie.", "the_film's_own_edges": {"r²SCAN+rVV10": {"top": {"ionisation_energy": 5.55, "electron_affinity": 2.79}, "bottom": {"ionisation_energy": 5.54, "electron_affinity": 2.78}, "gap": 2.76}, "one-shot HSE06": {"top": {"ionisation_energy": 6.09, "electron_affinity": 2.47}, "bottom": {"ionisation_energy": 6.08, "electron_affinity": 2.45}, "gap": 3.63}, "HSE06": {"top": {"ionisation_energy": 5.94, "electron_affinity": 2.31}, "bottom": {"ionisation_energy": 5.93, "electron_affinity": 2.29}, "gap": 3.64}}}, "r²SCAN+rVV10_structure": {"about": "Coordinations are Hoppe's effective ones, with their weighted bond lengths. An anion's charge is Bader's, with its hydrogens'. A face's anions are those down to 1.2 Å under its outer layer of cations.", "space_group_within_0.05_A": "P-3m1", "its_cut_leaves_two_like_faces": false, "the_crystal": {"coordination": 4.0, "bond_A": 1.949, "bader_charge_e": 1.62, "anions": ["2 N on 4 cations at 1.95 Å, -1.62 e"]}, "layers_of_cations_from_the_top": {"coordination": [3.0, 3.0, 3.0, 3.0], "bond_A": [1.841, 1.84, 1.84, 1.841], "bader_charge_e": [1.63, 1.66, 1.66, 1.63]}, "spacings_between_them_A": [2.445, 2.54, 2.446], "their_changes_from_the_crystal's_percent": [-5.8, -2.1, -5.7], "each_face's_anions_and_any_foreign_ones_inside": {"top": ["1 N on 3 cations at 1.84 Å, -1.63 e"], "bottom": ["1 N on 3 cations at 1.84 Å, -1.63 e"]}, "cell_A": [[3.185, 0.0, 0.0], [1.592, 2.758, 0.0], [0.0, 0.0, 21.5]], "fractional_positions": {"N": "0.3322 0.3596 0.6753; 0.6657 0.6928 0.5584; 0.3327 0.3588 0.4417; 0.6662 0.6916 0.3247", "Ga": "0.6655 0.6930 0.6728; 0.3324 0.3595 0.5591; 0.6660 0.6922 0.4409; 0.3330 0.3583 0.3272"}}, "notes_on_the_results": {"doubts": ["This film has left the phase that it was cut from, so its values are those of what it became, and its energy for each area isn't that phase's surface energy. "]}, "run_times": ["a crystal's r²SCAN+rVV10 relaxation in VASP, with steps from PET-MAD, 4 runs (2 to 4 atoms): 209 to 715 s each on 8 vCPUs (AMD EPYC).", "a search of the faces with the learned potential PET-MAD, 2 runs (8 atoms): 57 to 80 s each on 16 vCPUs (Intel Xeon).", "a film's r²SCAN+rVV10 relaxation in VASP, with steps from PET-MAD, 4 runs (8 atoms): 278 to 1,892 s each on 8 vCPUs (Intel Xeon).", "relaxations with the learned potential PET-MAD (8 atoms): 32 s on 8 vCPUs (AMD EPYC).", "a film's single points in VASP, in r²SCAN+rVV10, r²SCAN, PBEsol and the LDA, with Bader's charges by critic2 (8 atoms): 190 s on 8 vCPUs (Intel Xeon).", "a film's one-shot HSE06 single point in VASP, after one in r²SCAN+rVV10 (8 atoms): 276 s on 8 vCPUs (Intel Xeon).", "a film's HSE06 single point in VASP, after one in r²SCAN+rVV10 (8 atoms): 1,167 s on 16 vCPUs (AMD EPYC).", "a crystal's single points in VASP, in r²SCAN+rVV10, r²SCAN, PBEsol and the LDA, with Bader's charges by critic2, 2 runs (4 atoms): 160 to 286 s each on 8 vCPUs (AMD EPYC).", "a crystal's one-shot HSE06 single point in VASP, after one in r²SCAN+rVV10, 2 runs (4 atoms): 238 to 320 s each on 8 vCPUs (AMD EPYC).", "a crystal's HSE06 single point in VASP, after one in r²SCAN+rVV10, 2 runs (4 atoms): 1,598 to 1,666 s each on 32 vCPUs (AMD EPYC).", "a crystal's r²SCAN+rVV10 relaxation in VASP, with steps from PET-MAD (8 atoms): 533 s on 16 vCPUs (AMD EPYC)."]}